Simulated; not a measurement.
{"formula": "Na4CeHo3S8", "space_group": "R-3m", "property": "effective masses", "method": {"name": "r²SCAN without spin–orbit coupling or phonons, as the bare bands' conductivity masses, averaged over each edge's carriers at 300 K", "program": "Our DFT code and BoltzTraP2 26.3.1", "known_error": "We have no test on magnets or on bands as narrow as its holes', whose masses depend strongly on the functional, and whose real carriers often hop as small polarons."}, "notes": ["A carrier's mass is the harmonic mean over directions.", "The distance to the next band is the least at one k-point, among the states within 0.1 eV of the edge.", "A density-of-states mass is that of one band with both spins which would hold as many carriers.", "Real 4f levels, which are left out, can lie within the gap, and then take the place of a band edge.", "The moments are held in their order, which a real crystal may have lost at 300 K. Another order, even of nearly the same energy, can halve or double a heavy mass.", "Values are capped at 50 mₑ. A heavier mass is only rough, and the interpolation's noise can make it far too light.", "The calculated cell is nearly 4 copies of a smaller one. That folds the bands, so the next band can be the same one, brought from another wavevector.", "The remaining notes are on the crystal's structure and ground state.", "Ho is calculated as trivalent, with its 4f electrons held in the core, so their moment and levels are left out. Its PAW file is pslibrary's, regenerated with an added f projector that was set by agreement with VASP.", "r²SCAN leaves the 4f electron of trivalent Ce at the Fermi level, which can make an insulator a metal. A partly filled 4f shell has several states in r²SCAN, and a calculation can end in one that is up to 0.1 eV per atom above the lowest.", "Beside the open 4f shell of trivalent Ce, Eu or Yb, the gap in r²SCAN usually opens at the 4f levels, and was 4 to 8 times too narrow in our tests on five oxides.", "r²SCAN can choose the wrong magnetic order, or give one to a crystal that really has none."], "caution": "Some of these results are doubtful; see the notes after them.", "values": {"electron_mass_mₑ": 0.68, "electron_masses_by_direction_mₑ": {"in the ab plane": 0.62, "along c": 0.85}, "electron_density_of_states_mass_mₑ": 0.79, "effective_density_of_conduction_states_at_300_K_per_cm3": 1.8e+19, "distance_to_the_next_conduction_band_of_its_spin_eV": 0.0, "distance_to_the_conduction_bottom_of_the_other_spin_eV": 0.05, "hole_mass_mₑ": "over 50", "hole_masses_by_direction_mₑ": {"in the ab plane": "over 50", "along c": "over 50"}, "hole_density_of_states_mass_mₑ": 19, "effective_density_of_valence_states_at_300_K_per_cm3": 2e+21, "distance_to_the_next_valence_band_of_its_spin_eV": 2.06, "distance_to_the_valence_top_of_the_other_spin_eV": 2.04}, "structure": {"cell": {"a": 8.009, "c": 19.848}, "sites": [["Na", "3a", 0, 0, 0], ["Na", "9e", 0.5, 0, 0], ["Ce", "3b", 0, 0, 0.5], ["Ho", "9d", 0.5, 0, 0.5], ["S", "6c", 0, 0, 0.242], ["S", "18h", 0.1616, 0.8384, 0.0901]], "relaxed_in": "r²SCAN", "starting_structure": "a calculated one from the Alexandria database"}, "ground_state": {"method": "r²SCAN", "program": "our DFT code", "energy_above_hull_meV_per_atom": 8, "magnetic_order_without_the_4f_moments_of_Ho": "ferromagnetic", "kind_of_order_is_decided_in_this_method": false}, "notes_on_the_results": {"notes": ["Two bands of one spin meet at the conduction bottom, to within 5 meV.", "Holes: 560 mₑ in the ab plane and 3100 along c, with a harmonic mean of 770. Their density-of-states mass, that of one band with both spins which would hold as many carriers as all their valleys do, is 18.5 mₑ. At the edge's own wavevector, the next band of its spin lies 2.17 eV lower. Among the states within 0.1 eV of the edge, that vertical distance falls to about 2.06 eV. The other spin's edge lies about 2.04 eV lower.", "The gap of these bands, 0.69 eV, is well under HSE06's, 2.77, so their edges may be other states than the real ones, or have other shapes.", "The conduction band may be cerium's 4f, which r²SCAN misplaces.", "The remaining notes are on the crystal's structure and ground state.", "The magnetic order is undecided, since the lowest states are too close to rank with confidence. The spins lie 8.0 Å or more apart and hardly couple, so they would be paramagnetic at all but the lowest temperatures."]}, "run_times": {"this_property": ["Our DFT code, r²SCAN single point with band energies, 6 runs (16 atoms, 128 k-points, spin-polarised): from 20 s (bands at 74 k-points) to 98 s (bands at 320 k-points) on 16 vCPUs, summing to 4.0 min.", "BoltzTraP2, band interpolation and Boltzmann transport (16 atoms, 8 bands, 295 irreducible k-points): 10 s on 4 vCPUs (AMD EPYC).", "Together these used 65 vCPU-minutes."]}}